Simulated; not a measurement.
{"formula": "Cs2Mg3VF12", "space_group": "C2/m", "property": "band gap", "method": {"name": "HSE06, without phonons or spin–orbit coupling", "program": "dft", "known_error": "In our tests on 44 magnetic insulators of 3d metals, HSE06 missed the measured gap, mostly an edge of absorption, by 0.7 eV on average, and was usually too wide."}, "notes": ["Excitations within a partly filled d shell can absorb light far below this gap.", "Coordinates of k are in the reciprocal axes of the conventional cell.", "The remaining notes are on the crystal's structure and ground state.", "r²SCAN+U can choose the wrong magnetic order, or give one to a crystal that really has none.", "A U can give moments to a compound with one d electron that really has none, as it does the metal SrVO₃, and VO₂, whose ions really pair.", "With a U, an order of the d orbitals can distort a crystal far more than it really does."], "caution": "The crystal's structure or ground state is in some doubt; see the notes after the results.", "structure": {"cell": {"a": 12.574, "b": 7.263, "c": 7.347, "beta": 125}, "sites": [["Cs", "4i", 0.3873, 0, 0.665], ["Mg", "2a", 0, 0, 0], ["Mg", "4e", 0.25, 0.25, 0], ["V", "2c", 0, 0, 0.5], ["F", "4i", 0.0658, 0, 0.3292], ["F", "4i", 0.3172, 0, 0.0667], ["F", "8j", 0.1168, 0.183, 0.6693], ["F", "8j", 0.1254, 0.1927, 0.0679]], "relaxed_in": "r²SCAN+U (U = 1 eV on V)", "starting_structure": "a calculated one from the Alexandria database"}, "values": {"band_gap_eV": 3.43, "gap_type": "direct", "valence_top_at": "zone-boundary point k = (1, 0, 0)", "conduction_bottom_at": "zone-boundary point k = (1, 0, 0)", "least_direct_gap_eV": 3.43, "sizes_of_the_largest_moments_within_atomic_spheres_μB": {"V": 0.78}}, "ground_state": {"method": "r²SCAN+U", "program": "dft", "energy_above_hull_meV_per_atom": 35, "band_gap_eV": 1.52, "magnetic_order": "ferromagnetic", "kind_of_order_is_decided_in_this_method": false}, "notes_on_the_results": {"notes": ["Both edges belong to the majority spin.", "The valence bands are as high at Γ, to within 0.01 eV.", "The remaining notes are on the crystal's structure and ground state.", "The crystal's structure is within 0.1 Å of space group R-3m.", "The crystal's relaxation began in space group R-3m with 18 atoms in the primitive cell, and didn't keep that symmetry.", "The magnetic order is undecided, since the lowest states are too close to rank with confidence. The spins lie 7.3 Å or more apart and hardly couple, so they would be paramagnetic at all but the lowest temperatures."]}, "run_times": {"this_property": ["HSE06 single point with band energies (18 atoms, 3×3×3 k-mesh, bands at 5 k-points, spin-polarised): 31 s on 16 vCPUs (AMD EPYC)."]}}